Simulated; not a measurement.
{"material": "monolayer BiOCl on 1T-TaSe₂", "family": "contacts to monolayer semiconductors", "design": {"channel": "BiOCl", "contact": "1T-TaSe2", "face": null}, "system": "monolayer BiOCl on 1T-TaSe₂", "channel": "BiOCl", "contact": "1T-TaSe₂", "contact_structure": "1T", "contact_face": "(0001)", "method": "One unstrained sheet on a slab of the contact, relaxed in r²SCAN+rVV10 by our DFT code, with 0.1 eV of Gaussian smearing, from a structure that the learned potential PET-MAD had chosen and relaxed. The Fermi level and the electrostatic potential are from r²SCAN+rVV10 single points in our DFT code. The work of separation is from r²SCAN+rVV10 single points on the whole and its two parts, in our DFT code. The free sheet's HSE06 band edges, from our DFT code, with spin–orbit shifts from HSE06 runs with and without the coupling in our DFT code, are placed by the electrostatic potential at the sheet's innermost atoms. The values are the cells' weighted mean. The contact's top face has distorted and its underside hasn't, so the change in the vacuum level is counted from that top face, with the sheet removed and the contact's atoms left in place. That face's work function is from a single point on each bare slab, in r²SCAN+rVV10 in our DFT code, and wasn't checked against experiment. The check against measurements used spin–orbit shifts from r²SCAN+rVV10 in VASP, and wasn't repeated with the shifts that are used here.", "check_against_measurements": {"summary": "Against published spectra of 18 monolayers on clean conductors (such as those of Bruix et al.), hole barriers were 0.20 eV off (root mean square, and 0.64 at worst), and the change from one channel to another 0.13 eV off, while three monolayer transistors' electron barriers (Xing et al. and Liu et al.) were 0.16 to 0.63 eV under the calculated ones. The change from one contact to another is much less sure: in those spectra it was 0.23 eV off, no better than predicting no change (0.20), and in devices, mostly of thicker flakes that were calculated as one sheet, it was 0.34 eV off against 0.42, a gain that rests on one laboratory's series, with only 5 of 14 large calculated changes measured at half their size or more. One more measured contact gave no result, as its relaxation didn't settle. A later comparison, with one spectrum each of MoSSe, WSSe, PtTe₂, phosphorene, arsenene and PbI₂ (such as that of Sakano et al.), was worse: their hole barriers were 0.38 eV off (0.73 for phosphorene), and a change of channel 0.41 eV, against 0.73 for predicting none. Beyond those, only the dichalcogenides of Mo and W, PtSe₂, InSe and GaSe were compared. The other properties, the metallic compounds and most of the other contacts weren't.", "properties": {"electron barrier": {"bar": "missed, with an error of 0.23 eV in a change of contact in spectra, against 0.20 for predicting no change, though it met the bar in devices and, over all the spectra, for a change of channel", "least_change_taken_as_resolved": "0.45 eV"}, "hole barrier": {"bar": "missed, with an error of 0.23 eV in a change of contact in spectra, against 0.20 for predicting no change, though it met the bar in devices and, over all the spectra, for a change of channel", "least_change_taken_as_resolved": "0.45 eV"}}, "failed": {"a barrier's change between two contacts, against spectra": "an error in a change of 0.23 eV, against a bar of 0.40 and 0.20 for predicting no change, though it beat that against devices"}}, "limits": "This is an ideal, clean and static contact to an undoped sheet, unlike a metal that is evaporated straight onto one. The free sheet's edges are moved rigidly, which leaves out the contact's screening of the gap and the mixing of their states. Barriers read from transistors can be far lower. Only pure Fe, Co and Ni have spin, and no charge density wave is looked for, though a contact's free top layer can relax into one. The sheet can shift one thin slab's work function by up to about 0.3 eV.", "definitions": "The electron barrier is the sheet's conduction edge less the Fermi level, and the hole barrier the Fermi level less its valence edge. The spacing is between the two facing planes of atoms. The work of separation parts the two without letting either relax.", "free_sheet": {"structure": "matlockite type", "lattice_A": [3.851, 3.851], "ionisation_energy_eV": 8.152, "electron_affinity_eV": 4.731}, "values": {"electron_barrier_eV": 0.37, "hole_barrier_eV": 3.051, "work_function_of_slab_underside_eV": 4.83, "work_function_of_bare_top_face_eV": 5.133, "vacuum_level_change_on_adding_sheet_eV": -0.005, "rigid_work_of_separation_J_per_m2": 0.23, "spacing_between_outer_planes_A": 3.281}, "cells": [{"contact_thickness": "2 layers", "contact_strains": [0.0284, -0.0326], "area_A2": 178.01, "weight": 1, "values": {"electron_barrier_eV": 0.37, "hole_barrier_eV": 3.051, "work_function_of_slab_underside_eV": 4.83, "work_function_of_bare_top_face_eV": 5.133, "vacuum_level_change_on_adding_sheet_eV": -0.005, "rigid_work_of_separation_J_per_m2": 0.23, "spacing_between_outer_planes_A": 3.281}, "largest_force_eV_per_A": 0.082, "structure_from_learned_potential": {"cell_A": [[3.851, 11.554, 0.0], [-15.406, 0.0, 0.0], [0.0, 0.0, 32.343]], "symbols": ["Bi", "Cl", "Bi", "O", "O", "Cl", "Bi", "Cl", "Bi", "O", "O", "Cl", "Bi", "Cl", "Bi", "O", "O", "Cl", "Bi", "Cl", "Bi", "O", "O", "Cl", "Bi", "Cl", "Bi", "O", "O", "Cl", "Bi", "Cl", "Bi", "O", "O", "Cl", "Bi", "Cl", "Bi", "O", "O", "Cl", "Bi", "Cl", "Bi", "O", "O", "Cl", "Bi", "Cl", "Bi", "O", "O", "Cl", "Bi", "Cl", "Bi", "O", "O", "Cl", "Bi", "Cl", "Bi", "O", "O", "Cl", "Bi", "Cl", "Bi", "O", "O", "Cl", "Se", "Se", "Se", "Se", "Se", "Se", "Se", "Se", "Se", "Se", "Se", "Se", "Se", "Se", "Se", "Se", "Se", "Ta", "Ta", "Ta", "Ta", "Ta", "Ta", "Ta", "Ta", "Ta", "Ta", "Ta", "Ta", "Ta", "Ta", "Ta", "Ta", "Ta", "Se", "Se", "Se", "Se", "Se", "Se", "Se", "Se", "Se", "Se", "Se", "Se", "Se", "Se", "Se", "Se", "Se", "Se", "Se", "Se", "Se", "Se", "Se", "Se", "Se", "Se", "Se", "Se", "Se", "Se", "Se", "Se", "Se", "Se", "Ta", "Ta", "Ta", "Ta", "Ta", "Ta", "Ta", "Ta", "Ta", "Ta", "Ta", "Ta", "Ta", "Ta", "Ta", "Ta", "Ta", "Se", "Se", "Se", "Se", "Se", "Se", "Se", "Se", "Se", "Se", "Se", "Se", "Se", "Se", "Se", "Se", "Se"], "positions_A": [[-19.056, 7.682, 23.936], [-17.129, 9.603, 25.34], [-17.123, 9.603, 21.409], [-19.053, 9.603, 22.662], [-17.125, 7.679, 22.67], [-19.064, 7.643, 20.006], [-19.054, 11.528, 23.936], [-17.128, 13.452, 25.339], [-17.121, 13.452, 21.415], [-19.053, 13.452, 22.665], [-17.123, 11.526, 22.67], [-19.054, 11.514, 19.977], [-19.053, 15.379, 23.937], [-17.125, 17.305, 25.336], [-17.128, 17.305, 21.405], [-19.051, 17.305, 22.665], [-17.125, 15.378, 22.669], [-19.052, 15.379, 19.984], [-15.204, 7.676, 23.952], [-13.27, 9.605, 25.343], [-13.277, 9.603, 21.428], [-15.202, 9.607, 22.676], [-13.273, 7.682, 22.682], [-15.199, 7.712, 20.01], [-15.203, 11.528, 23.954], [-13.269, 13.455, 25.342], [-13.278, 13.45, 21.427], [-15.2, 13.452, 22.678], [-13.275, 11.53, 22.681], [-15.197, 11.541, 19.98], [-15.204, 15.384, 23.949], [-13.274, 17.308, 25.34], [-13.277, 17.301, 21.418], [-15.201, 17.302, 22.67], [-13.275, 15.381, 22.678], [-15.209, 15.355, 19.989], [-11.341, 7.678, 23.949], [-9.416, 9.604, 25.338], [-9.424, 9.599, 21.405], [-11.343, 9.603, 22.675], [-9.42, 7.678, 22.667], [-11.336, 7.666, 20.005], [-11.34, 11.53, 23.947], [-9.417, 13.452, 25.34], [-9.421, 13.449, 21.406], [-11.342, 13.455, 22.675], [-9.418, 11.53, 22.666], [-11.338, 11.538, 20.013], [-11.344, 15.377, 23.949], [-9.419, 17.306, 25.341], [-9.423, 17.306, 21.43], [-11.349, 17.31, 22.679], [-9.418, 15.38, 22.674], [-11.336, 15.408, 20.029], [-7.493, 7.677, 23.935], [-5.568, 9.602, 25.333], [-5.574, 9.61, 21.398], [-7.494, 9.604, 22.66], [-5.572, 7.677, 22.661], [-7.508, 7.673, 19.978], [-7.493, 11.529, 23.935], [-5.567, 13.45, 25.335], [-5.57, 13.458, 21.398], [-7.492, 13.453, 22.662], [-5.57, 11.528, 22.658], [-7.493, 11.521, 19.966], [-7.491, 15.377, 23.942], [-5.566, 17.304, 25.338], [-5.572, 17.308, 21.405], [-7.491, 17.306, 22.675], [-5.569, 15.378, 22.664], [-7.484, 15.37, 19.992], [0.566, 10.022, 16.652], [0.311, 6.673, 16.729], [0.044, 3.385, 16.697], [-0.128, -0.03, 16.583], [-2.565, 8.736, 16.9], [-2.799, 5.398, 16.912], [-3.069, 1.965, 16.588], [-5.47, 10.772, 16.793], [-5.662, 7.375, 16.88], [-6.013, 4.07, 16.728], [-6.225, 0.56, 16.688], [-8.591, 9.456, 16.753], [-8.874, 6.058, 16.788], [-9.17, 2.634, 16.975], [-11.819, 8.052, 16.602], [-12.122, 4.641, 16.725], [-12.372, 1.359, 16.751], [-1.608, 10.145, 15.062], [-1.828, 7.0, 15.097], [-2.026, 3.848, 15.084], [-2.282, 0.032, 15.012], [-4.442, 8.854, 15.124], [-4.624, 5.738, 15.126], [-5.284, 2.312, 15.171], [-7.37, 11.27, 15.203], [-7.457, 7.567, 15.135], [-8.21, 4.135, 15.168], [-8.374, 0.989, 15.178], [-10.487, 9.769, 15.167], [-10.791, 6.024, 15.128], [-10.988, 2.868, 15.126], [1.534, 8.066, 15.076], [1.291, 4.943, 15.052], [-14.341, 1.789, 15.056], [-0.48, 8.529, 13.465], [-0.735, 5.236, 13.435], [-1.001, 1.818, 13.549], [2.741, 9.891, 13.539], [-3.677, 7.23, 13.291], [-3.962, 3.83, 13.468], [-4.23, 0.415, 13.507], [-6.557, 9.299, 13.58], [-6.798, 5.795, 13.559], [-7.123, 2.484, 13.447], [-3.504, 10.641, 13.499], [-9.682, 7.881, 13.619], [-9.972, 4.465, 13.33], [-10.21, 1.118, 13.367], [-12.833, 6.485, 13.42], [-13.091, 3.177, 13.421], [-9.484, 11.366, 13.538], [0.68, 10.195, 10.272], [0.453, 6.797, 10.272], [0.227, 3.398, 10.272], [0.0, 0.0, 10.272], [-2.492, 8.836, 10.272], [-2.719, 5.437, 10.272], [-2.945, 2.039, 10.272], [-5.437, 10.875, 10.272], [-5.664, 7.476, 10.272], [-5.89, 4.078, 10.272], [-6.117, 0.68, 10.272], [-8.609, 9.515, 10.272], [-8.836, 6.117, 10.272], [-9.062, 2.719, 10.272], [-11.781, 8.156, 10.272], [-12.008, 4.758, 10.272], [-12.234, 1.359, 10.272], [-1.359, 10.422, 8.637], [-1.586, 7.023, 8.637], [-1.812, 3.625, 8.637], [-2.039, 0.227, 8.637], [-4.531, 9.062, 8.637], [-4.758, 5.664, 8.637], [-4.984, 2.266, 8.637], [-7.476, 11.101, 8.637], [-7.703, 7.703, 8.637], [-7.93, 4.305, 8.637], [-8.156, 0.906, 8.637], [-10.648, 9.742, 8.637], [-10.875, 6.344, 8.637], [-11.101, 2.945, 8.637], [1.586, 8.383, 8.637], [1.359, 4.984, 8.637], [-14.273, 1.586, 8.637], [-0.453, 8.609, 7.0], [-0.68, 5.211, 7.0], [-0.906, 1.812, 7.0], [2.719, 9.968, 7.0], [-3.625, 7.25, 7.0], [-3.852, 3.852, 7.0], [-4.078, 0.453, 7.0], [-6.57, 9.289, 7.0], [-6.797, 5.89, 7.0], [-7.023, 2.492, 7.0], [-3.398, 10.648, 7.0], [-9.742, 7.93, 7.0], [-9.968, 4.531, 7.0], [-10.195, 1.133, 7.0], [-12.914, 6.57, 7.0], [-13.14, 3.172, 7.0], [-9.515, 11.328, 7.0]]}, "structure_after_dft": {"cell_A": [[3.851, 11.554, 0.0], [-15.406, 0.0, 0.0], [0.0, 0.0, 32.343]], "symbols": ["Bi", "Cl", "Bi", "O", "O", "Cl", "Bi", "Cl", "Bi", "O", "O", "Cl", "Bi", "Cl", "Bi", "O", "O", "Cl", "Bi", "Cl", "Bi", "O", "O", "Cl", "Bi", "Cl", "Bi", "O", "O", "Cl", "Bi", "Cl", "Bi", "O", "O", "Cl", "Bi", "Cl", "Bi", "O", "O", "Cl", "Bi", "Cl", "Bi", "O", "O", "Cl", "Bi", "Cl", "Bi", "O", "O", "Cl", "Bi", "Cl", "Bi", "O", "O", "Cl", "Bi", "Cl", "Bi", "O", "O", "Cl", "Bi", "Cl", "Bi", "O", "O", "Cl", "Se", "Se", "Se", "Se", "Se", "Se", "Se", "Se", "Se", "Se", "Se", "Se", "Se", "Se", "Se", "Se", "Se", "Ta", "Ta", "Ta", "Ta", "Ta", "Ta", "Ta", "Ta", "Ta", "Ta", "Ta", "Ta", "Ta", "Ta", "Ta", "Ta", "Ta", "Se", "Se", "Se", "Se", "Se", "Se", "Se", "Se", "Se", "Se", "Se", "Se", "Se", "Se", "Se", "Se", "Se", "Se", "Se", "Se", "Se", "Se", "Se", "Se", "Se", "Se", "Se", "Se", "Se", "Se", "Se", "Se", "Se", "Se", "Ta", "Ta", "Ta", "Ta", "Ta", "Ta", "Ta", "Ta", "Ta", "Ta", "Ta", "Ta", "Ta", "Ta", "Ta", "Ta", "Ta", "Se", "Se", "Se", "Se", "Se", "Se", "Se", "Se", "Se", "Se", "Se", "Se", "Se", "Se", "Se", "Se", "Se"], "positions_A": [[-19.055, 7.679, 23.902], [-17.126, 9.602, 25.289], [-17.126, 9.605, 21.37], [-19.053, 9.602, 22.636], [-17.126, 7.677, 22.637], [-19.072, 7.652, 20.019], [-19.053, 11.529, 23.899], [-17.124, 13.449, 25.29], [-17.124, 13.454, 21.366], [-19.052, 13.452, 22.634], [-17.124, 11.526, 22.634], [-19.064, 11.518, 19.99], [-19.052, 15.375, 23.902], [-17.122, 17.302, 25.292], [-17.128, 17.304, 21.372], [-19.052, 17.305, 22.643], [-17.125, 15.375, 22.638], [-19.049, 15.388, 20.004], [-15.202, 7.676, 23.906], [-13.275, 9.606, 25.292], [-13.274, 9.601, 21.379], [-15.2, 9.606, 22.636], [-13.272, 7.681, 22.642], [-15.2, 7.703, 20.006], [-15.202, 11.528, 23.905], [-13.273, 13.454, 25.29], [-13.278, 13.452, 21.377], [-15.2, 13.451, 22.635], [-13.275, 11.53, 22.638], [-15.204, 11.537, 19.974], [-15.203, 15.38, 23.905], [-13.273, 17.306, 25.29], [-13.277, 17.306, 21.377], [-15.2, 17.301, 22.64], [-13.276, 15.378, 22.638], [-15.215, 15.358, 19.989], [-11.345, 7.679, 23.91], [-9.424, 9.605, 25.295], [-9.419, 9.6, 21.376], [-11.347, 9.602, 22.642], [-9.421, 7.677, 22.644], [-11.331, 7.668, 20.003], [-11.346, 11.529, 23.907], [-9.424, 13.455, 25.293], [-9.417, 13.45, 21.379], [-11.346, 13.454, 22.64], [-9.418, 11.529, 22.643], [-11.328, 11.533, 20.01], [-11.347, 15.378, 23.906], [-9.425, 17.308, 25.292], [-9.418, 17.304, 21.383], [-11.348, 17.309, 22.641], [-9.418, 15.381, 22.643], [-11.333, 15.403, 20.025], [-7.494, 7.674, 23.908], [-5.567, 9.601, 25.293], [-5.574, 9.605, 21.369], [-7.496, 9.602, 22.642], [-5.575, 7.674, 22.641], [-7.509, 7.678, 19.995], [-7.493, 11.527, 23.906], [-5.568, 13.451, 25.294], [-5.57, 13.454, 21.363], [-7.493, 13.452, 22.64], [-5.573, 11.527, 22.635], [-7.49, 11.522, 19.984], [-7.491, 15.378, 23.908], [-5.571, 17.303, 25.295], [-5.57, 17.307, 21.375], [-7.495, 17.305, 22.645], [-5.571, 15.377, 22.639], [-7.486, 15.373, 20.0], [0.523, 9.992, 16.66], [0.285, 6.644, 16.689], [0.021, 3.345, 16.664], [-0.194, -0.05, 16.566], [-2.587, 8.694, 16.88], [-2.827, 5.371, 16.89], [-3.115, 1.928, 16.527], [-5.473, 10.754, 16.71], [-5.691, 7.346, 16.856], [-6.032, 4.085, 16.698], [-6.262, 0.55, 16.645], [-8.599, 9.453, 16.715], [-8.898, 6.04, 16.792], [-9.182, 2.625, 17.033], [-11.845, 8.041, 16.518], [-12.152, 4.636, 16.671], [-12.382, 1.335, 16.709], [-1.639, 10.12, 15.03], [-1.902, 6.969, 15.023], [-2.082, 3.808, 15.058], [-2.362, -0.066, 14.947], [-4.438, 8.759, 15.078], [-4.606, 5.723, 15.063], [-5.352, 2.331, 15.134], [-7.363, 11.266, 15.155], [-7.5, 7.501, 15.089], [-8.238, 4.081, 15.154], [-8.414, 1.076, 15.141], [-10.488, 9.849, 15.172], [-10.767, 6.007, 15.096], [-10.927, 2.845, 15.133], [1.48, 8.06, 15.029], [1.232, 4.926, 15.008], [-14.389, 1.754, 15.006], [-0.531, 8.51, 13.406], [-0.777, 5.19, 13.395], [-1.054, 1.775, 13.54], [2.726, 9.869, 13.492], [-3.707, 7.194, 13.196], [-3.992, 3.789, 13.411], [-4.292, 0.388, 13.47], [-6.579, 9.262, 13.561], [-6.819, 5.744, 13.531], [-7.161, 2.471, 13.365], [-3.549, 10.621, 13.503], [-9.715, 7.871, 13.617], [-9.98, 4.444, 13.293], [-10.23, 1.119, 13.309], [-12.875, 6.465, 13.398], [-13.124, 3.156, 13.406], [-9.496, 11.345, 13.469], [0.68, 10.195, 10.355], [0.453, 6.797, 10.355], [0.227, 3.398, 10.355], [0.0, 0.0, 10.355], [-2.492, 8.836, 10.355], [-2.719, 5.437, 10.355], [-2.945, 2.039, 10.355], [-5.437, 10.875, 10.355], [-5.664, 7.476, 10.355], [-5.89, 4.078, 10.355], [-6.117, 0.68, 10.355], [-8.609, 9.515, 10.355], [-8.836, 6.117, 10.355], [-9.062, 2.719, 10.355], [-11.781, 8.156, 10.355], [-12.008, 4.758, 10.355], [-12.234, 1.359, 10.355], [-1.359, 10.422, 8.72], [-1.586, 7.023, 8.72], [-1.812, 3.625, 8.72], [-2.039, 0.227, 8.72], [-4.531, 9.062, 8.72], [-4.758, 5.664, 8.72], [-4.984, 2.266, 8.72], [-7.476, 11.101, 8.72], [-7.703, 7.703, 8.72], [-7.93, 4.305, 8.72], [-8.156, 0.906, 8.72], [-10.648, 9.742, 8.72], [-10.875, 6.344, 8.72], [-11.101, 2.945, 8.72], [1.586, 8.383, 8.72], [1.359, 4.984, 8.72], [-14.273, 1.586, 8.72], [-0.453, 8.609, 7.076], [-0.68, 5.211, 7.076], [-0.906, 1.812, 7.076], [2.719, 9.968, 7.076], [-3.625, 7.25, 7.076], [-3.852, 3.852, 7.076], [-4.078, 0.453, 7.076], [-6.57, 9.289, 7.076], [-6.797, 5.89, 7.076], [-7.023, 2.492, 7.076], [-3.398, 10.648, 7.076], [-9.742, 7.93, 7.076], [-9.968, 4.531, 7.076], [-10.195, 1.133, 7.076], [-12.914, 6.57, 7.076], [-13.14, 3.172, 7.076], [-9.515, 11.328, 7.076]]}}], "notes_on_the_results": {"notes": ["the contact's top layer has distorted, by up to 0.35 Å, as in a charge density wave that fits this cell or by the sheet's pull, while the slab's bottom was held flat, so the barriers include any change that this makes in the contact"]}, "run_times": ["starting structure from the learned potential PET-MAD (174 atoms): 207 s on 16 vCPUs (AMD EPYC).", "r²SCAN+rVV10 relaxation in our DFT code (174 atoms): 5,489 s on 60 vCPUs (Intel Xeon).", "r²SCAN+rVV10 single point in our DFT code (174 atoms): 328 s on 60 vCPUs (AMD EPYC).", "r²SCAN+rVV10 single points on the whole and its two parts in our DFT code (174 atoms): 497 s on 60 vCPUs (AMD EPYC).", "single point in r²SCAN+rVV10, in our DFT code (102 atoms): 543 s on 32 vCPUs (Intel Xeon).", "HSE06 run on the free sheet of BiOCl for its spin–orbit shifts, without the coupling, started from r²SCAN, in our DFT code (6 atoms): 737 s on 16 vCPUs (Intel Xeon).", "HSE06 run on the free sheet of BiOCl for its spin–orbit shifts, with the coupling, started from r²SCAN, in our DFT code (6 atoms): 1,462 s on 16 vCPUs (Intel Xeon)."]}